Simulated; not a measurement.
{"material": "amorphous Ge₂₀P₁₂In₈Se₆₀", "family": "infrared chalcogenide glasses", "design": {"base": "Se", "second": "Ge", "second_percent": 20, "third": "P", "third_percent": 12, "fourth": "In", "fourth_percent": 8}, "nominal_atomic_percent": {"Ge": 20.0, "In": 8.0, "P": 12.0, "Se": 60.0}, "method": "One cell of this glass, which learned potentials quenched from the melt and DFT then relaxed. One cell's values scatter about the glass's. The melts were cooled under a load, which was chosen to bring six trial glasses near their measured densities. So fast a quench leaves more disorder than a real glass has, and the composition may really crystallise or unmix. VASP then calculated the cells in r²SCAN+rVV10 at one k-point, without spin. A cell counts as relaxed if no force is over 0.15 eV/Å. A learned potential proposes how the ions follow a strain or a field, and directions in which it slides are pinned. That can leave one cell's modulus a fifth too high. The moduli are Voigt's averages, an upper bound. Neighbours are counted within 0.4 Å of the sum of their covalent radii but not across four-membered rings, and their means are over the atoms. The mean bond length averages each kind of bond's median. The formation energy is from the elements' crystals and molecules, whose runs had their own cutoff and k-meshes, with no correction. The electrons' responses are plain r²SCAN's. The spectrum is of independent electrons on a finer mesh, with the empty bands raised by HSE06's shift. Tauc's line is fitted where α is 100,000 to 400,000 per cm. The index is at 1550 nm, from that spectrum alone. The index leaves out the defects' absorption, below the Tauc gap or under 0.25 eV in r²SCAN. A nearly gapless cell's index can be a fifth from the others'.", "check_against_measurements": {"summary": "Against measurements on chalcogenide films and glasses, this method's mean error, and its root-mean-square error in a change, were: density 3% low and 4% (32 cases, and 1 with no value); Young's modulus 14% low and 20% (32 cases); index 7% high and 11% (18 cases); dielectric constant κ 4% high and 24% (8 cases, and 2 with no value); Tauc gap 22% low and 29% (27 cases). Over amorphous materials of all sorts, they were 1% high and 2% for 50 bond lengths, and 1% high and 13% for 53 coordination numbers. Between like materials the Tauc gap did no better than predicting no change. There were too few cases to judge dielectric constant κ. No formation energy or thermal conductivity was compared.", "properties": {"density": {"bar": "met", "least_change_taken_as_resolved": "10%"}, "Young's modulus": {"bar": "missed, with an error in a change of 20%, against a bar of 13% and 44% for predicting no change", "least_change_taken_as_resolved": "22%"}, "refractive index": {"bar": "missed, with an error in a change of 11%, against a bar of 3.5% and 22% for predicting no change", "least_change_taken_as_resolved": "13%"}, "mean bond length": {"bar": "missed, with an error in a change of 2.7% among films, against a bar of 2% and 22% for predicting no change", "least_change_taken_as_resolved": "4%"}, "mean coordination number": {"bar": "missed, with an error in a change of 13% (15% among films), against a bar of 10% and 69% for predicting no change", "least_change_taken_as_resolved": "17%"}}, "failed": {"Tauc gap, between like materials": "an error in a change of 29%, against a bar of 9% and 24% for predicting no change"}}, "atoms_in_the_cell": {"Ge": 20, "In": 8, "P": 12, "Se": 60}, "density_g_per_cm3": 4.211, "youngs_modulus_gpa": 23.062, "mean_coordination": 2.8, "mean_bond_length_angstrom": 2.416, "formation_energy_ev_per_atom": -0.226, "bulk_modulus_gpa": 17.026, "shear_modulus_gpa": 9.049, "failures": [], "structure_from_the_learned_potential": {"cubic_cell_side_angstrom": 14.21, "positions_angstrom": {"Ge": [[4.294, 6.999, 7.804], [9.416, 12.636, 5.509], [12.464, 7.894, 5.415], [8.216, 1.783, 6.899], [7.121, 3.035, 1.474], [13.332, 13.849, 9.156], [13.071, 12.202, 0.338], [6.929, 12.795, 8.163], [11.222, 10.04, 12.475], [1.488, 1.395, 5.354], [9.906, 13.359, 10.239], [0.023, 5.114, 10.29], [2.337, 13.687, 13.707], [4.786, 2.358, 4.022], [7.488, 5.204, 8.483], [2.262, 12.621, 5.076], [2.889, 9.852, 3.771], [0.818, 4.727, 13.94], [9.512, 7.488, 10.603], [9.778, 6.401, 3.838]], "In": [[0.89, 7.961, 8.435], [8.49, 4.305, 12.158], [2.745, 7.181, 0.757], [1.23, 1.917, 11.146], [13.644, 3.102, 7.803], [13.308, 5.856, 2.341], [4.202, 10.798, 0.25], [5.675, 14.045, 13.74]], "P": [[1.876, 13.951, 7.006], [5.472, 10.034, 9.063], [8.172, 9.201, 13.554], [7.043, 2.311, 4.85], [8.458, 0.746, 12.795], [3.746, 9.438, 10.315], [9.939, 12.027, 12.486], [10.872, 9.68, 4.538], [6.692, 8.48, 1.0], [10.985, 10.846, 2.62], [8.454, 3.249, 3.438], [8.152, 11.439, 13.751]], "Se": [[9.554, 12.547, 3.134], [3.003, 1.634, 13.009], [0.608, 7.221, 10.929], [10.767, 5.759, 1.837], [8.513, 11.549, 9.343], [4.955, 8.222, 13.715], [6.493, 1.518, 11.992], [1.707, 3.664, 9.245], [1.527, 0.017, 3.441], [12.866, 8.89, 7.462], [4.241, 7.224, 10.175], [4.32, 11.677, 4.337], [7.208, 12.006, 5.925], [6.549, 4.469, 10.465], [6.058, 0.362, 4.16], [1.115, 10.532, 5.209], [6.34, 11.786, 12.481], [5.112, 9.076, 7.013], [13.632, 3.684, 12.218], [3.924, 13.472, 1.3], [0.023, 6.959, 0.085], [10.025, 2.231, 12.421], [7.675, 5.314, 4.028], [8.579, 7.318, 8.428], [10.94, 13.231, 14.105], [2.217, 6.415, 6.883], [7.326, 4.939, 0.167], [11.193, 9.126, 10.313], [6.257, 10.476, 1.922], [7.497, 8.37, 11.608], [2.718, 11.724, 12.487], [3.009, 6.208, 3.144], [13.487, 10.456, 13.008], [12.619, 5.311, 8.617], [5.67, 5.232, 6.968], [0.123, 7.379, 4.151], [0.117, 14.187, 0.133], [10.153, 0.484, 6.448], [13.737, 2.668, 5.315], [6.657, 0.943, 8.412], [10.207, 8.585, 14.126], [11.887, 12.071, 9.532], [4.296, 7.948, 4.023], [4.776, 3.282, 1.901], [8.916, 8.677, 4.112], [7.878, 0.779, 0.924], [12.228, 1.672, 9.407], [3.227, 3.066, 5.549], [11.069, 6.011, 5.752], [4.728, 12.156, 8.692], [3.021, 5.074, 13.327], [2.046, 9.813, 1.553], [1.957, 10.204, 9.175], [0.37, 3.646, 1.775], [9.23, 3.773, 7.607], [1.058, 13.7, 10.431], [13.115, 11.616, 2.671], [10.945, 11.014, 6.349], [13.94, 13.205, 6.933], [10.557, 5.75, 11.669]]}}, "structure_relaxed_by_dft": {"cubic_cell_side_angstrom": 14.342, "positions_angstrom": {"Ge": [[4.352, 7.094, 7.888], [9.442, 12.74, 5.489], [12.646, 8.022, 5.496], [8.313, 1.797, 6.917], [7.128, 3.046, 1.469], [13.493, 13.945, 9.283], [13.132, 12.308, 0.352], [7.053, 12.864, 8.247], [11.321, 10.049, 12.642], [1.521, 1.451, 5.421], [10.049, 13.354, 10.373], [14.336, 5.2, 10.432], [2.368, 13.808, 13.826], [4.827, 2.362, 4.046], [7.575, 5.246, 8.548], [2.28, 12.792, 5.071], [2.886, 9.989, 3.777], [0.84, 4.805, 14.08], [9.591, 7.53, 10.761], [9.957, 6.44, 3.903]], "In": [[0.945, 8.029, 8.502], [8.453, 4.32, 12.244], [2.783, 7.265, 0.765], [1.164, 1.967, 11.334], [13.785, 3.127, 7.969], [13.535, 5.913, 2.417], [4.258, 10.924, 0.252], [5.7, 14.109, 13.824]], "P": [[1.876, 14.092, 7.026], [5.529, 10.104, 9.163], [8.234, 9.282, 13.704], [7.078, 2.344, 4.877], [8.41, 0.727, 12.776], [3.807, 9.537, 10.426], [10.054, 12.046, 12.582], [10.988, 9.776, 4.561], [6.736, 8.583, 0.996], [11.071, 10.959, 2.657], [8.489, 3.245, 3.428], [8.278, 11.511, 13.855]], "Se": [[9.511, 12.539, 3.108], [2.915, 1.697, 13.245], [0.582, 7.328, 11.024], [10.975, 5.746, 1.939], [8.678, 11.591, 9.349], [5.013, 8.344, 13.844], [6.398, 1.465, 12.025], [1.696, 3.717, 9.421], [1.609, 0.136, 3.466], [13.071, 9.051, 7.523], [4.264, 7.324, 10.27], [4.335, 11.82, 4.306], [7.242, 12.129, 5.975], [6.555, 4.483, 10.487], [6.153, 0.385, 4.142], [1.118, 10.713, 5.222], [6.444, 11.843, 12.604], [5.028, 9.225, 7.1], [13.72, 3.772, 12.386], [3.967, 13.562, 1.306], [0.03, 7.025, 0.118], [9.95, 2.202, 12.281], [7.848, 5.326, 4.081], [8.683, 7.357, 8.569], [11.056, 13.369, 14.1], [2.285, 6.445, 6.971], [7.402, 4.969, 0.193], [11.301, 9.143, 10.468], [6.288, 10.541, 1.97], [7.575, 8.445, 11.742], [2.899, 11.922, 12.537], [3.005, 6.3, 3.169], [13.56, 10.45, 13.29], [12.713, 5.346, 8.761], [5.801, 5.394, 6.988], [0.16, 7.501, 4.216], [0.121, 14.238, 0.125], [10.225, 0.491, 6.36], [13.925, 2.766, 5.443], [6.87, 0.896, 8.522], [10.261, 8.623, 14.295], [12.092, 12.126, 9.707], [4.252, 8.052, 4.084], [4.786, 3.313, 1.925], [9.056, 8.719, 4.079], [7.914, 0.824, 0.813], [12.337, 1.622, 9.509], [3.327, 3.059, 5.652], [11.212, 6.167, 5.87], [4.837, 12.25, 8.807], [3.03, 5.174, 13.408], [2.077, 9.913, 1.524], [1.981, 10.274, 9.318], [0.466, 3.705, 1.795], [9.32, 3.797, 7.664], [1.113, 13.888, 10.529], [13.117, 11.906, 2.731], [10.975, 11.116, 6.35], [14.078, 13.37, 7.014], [10.566, 5.761, 11.846]]}}, "run_times": ["melt and quench on a learned NEP in LAMMPS, and an anneal on PET-MAD-S 1.6, 6 runs (100 atoms): 1,306 to 1,534 s each on 4 vCPUs (AMD EPYC).", "r²SCAN+rVV10 relaxation in VASP, 6 runs (100 atoms): 465 to 1,282 s each on 16 vCPUs (AMD EPYC, Intel Xeon).", "r²SCAN response to a field in VASP, 4 runs (100 atoms): 1,567 to 2,418 s each on 16 vCPUs (AMD EPYC).", "r²SCAN+rVV10 force constants in VASP, 4 runs (100 atoms): 600 to 730 s each on 16 vCPUs (AMD EPYC).", "r²SCAN+rVV10 elastic constants in VASP, 5 runs (100 atoms): 792 to 1,096 s each on 16 vCPUs (AMD EPYC).", "HSE06 levels in VASP, 4 runs (100 atoms): 177 to 278 s each on 16 vCPUs (AMD EPYC, Intel Xeon).", "r²SCAN optical spectrum in VASP, 4 runs (100 atoms): 425 to 1,010 s each on 16 vCPUs (AMD EPYC, Intel Xeon).", "r²SCAN+rVV10 elastic constants in VASP, with no result: 1,158 s on 16 vCPUs (AMD EPYC)."]}